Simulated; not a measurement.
{"title": "Selective deposition: the packing of a layer of BuSH [butanethiol] on bare Ta(110)", "series": [{"series": "Selective deposition: a layer of BuSH [butanethiol] on each surface", "what_changes": "the surface"}, {"series": "Selective deposition: a layer of each inhibitor on bare Ta(110)", "what_changes": "the inhibitor"}], "layer": "a layer of C₄H₉S from BuSH, held by S–Ta bonds", "equation": "BuSH → C₄H₉S* + ½ H₂", "notation": "A star marks what is bound to the surface.", "method": {"slab": "The slab was cut from the bulk crystal, with 4 atomic layers. The lowest 2 are held at the bulk's places. For this record DFT relaxed all but the 32 held atoms of the slab's 64 (Ta₆₄), in a periodic cell of 11.41 by 11.41 Å at 109° (1.23 nm²) that is 27.5 Å high.", "dft": "Plane-wave PAW DFT, with a cutoff of 510 eV (around which the plane waves fade out), a 3×3 mesh of k-points shifted from Γ by 0.5 and 0.5 of a step, Gaussian smearing of 0.2 eV and a dipole correction. Each gas is one molecule in a box, at the same cutoff. Structures were converged on r²SCAN+rVV10's own forces, nearly always to 0.04 eV/Å, and to 0.1 unless a doubt says otherwise, by our optimiser, in which a learned potential only chooses the next point. Each energy is then a single point with a search for lower electronic states, magnetic ones included. The values in optB88-vdW, rev-vdW-DF2 and RPBE are such single points on r²SCAN+rVV10's structures, and not those methods' own minima or saddles. RPBE has no dispersion term, so can put a state that dispersion binds, as it does a large adsorbed molecule, far too high.", "form": "Its form is the product of a first reaction on the clean face: scission of its S–H bond. Our rule on r²SCAN+rVV10's rates picked it as the likeliest to last, of the forms that were calculated. The hydrogen that it leaves on the face is taken to go as H₂, with no barrier calculated. The fragment may well go on to lose more, which this layer leaves out.", "search": "Molecules were added one at a time, from 789 starts in all, which the potential PET-MAD (PET-MAD-S 1.6, learned from r²SCAN without spin), with D3(BJ) added, relaxed and ranked. The molecules could change their sites, and evenly spaced starts were tried too. The best were also annealed from 450 K with a second learned potential. At each listed coverage DFT took a few steps from the best few of each search, and relaxed the lowest. A lower packing may exist.", "lower_forms": "In r²SCAN+rVV10, the search for a precursor's reactions on this layer found the layer with a hole 0.41 eV lower. DFT relaxed each such form, in which molecules or protons have moved. The energies below are the lowest forms', but the structures, their other properties and the run times are the first search's. RPBE wasn't run on all those forms, so some energies lack it."}, "known_errors": ["This method's transition states missed our check against measurements: r²SCAN+rVV10 put 18 of 19, mostly of small molecules on silicon and metals, lower against the gas than experiments do, and was off by 0.38 eV on average (76% of their mean size, or 3.7 decades in a rate at 250 °C), and rev-vdW-DF2 by 0.30 eV (59%). A second check judged r²SCAN+rVV10's mean errors by pass marks that we fixed beforehand. Its measurements are mostly of small molecules, and its desorptions mostly of weakly bound ones, near 200 K. The 55 free-energy barriers to desorption from metals were 22% off, mostly too high, which passes, but is no better than guessing one value for all (rev-vdW-DF2 was 30% off, mostly too low, and misses). Without Au and Ag r²SCAN+rVV10's error is 32%, which would miss. The 31 on bare oxides and graphite were 18% off, which passes (rev-vdW-DF2 was 29% off, and misses). The 20 prefactors of desorption were 1.5 decades off, mostly too high, which only just passes, but is no better than guessing one value for all. The 16 free-energy barriers to a first reaction on metals were 26% off, mostly too low, which misses (rev-vdW-DF2 was 26% off, mostly too low, and misses). The 14 free-energy barriers to a layer's decomposition on metals were 51% off, mostly too high, which misses, and is no better than guessing one value for all (rev-vdW-DF2 was 50% off, and misses). The worst was four times too high, in a perfect layer that left its fragments no free site, and 3 more layers gave no value. The 10 chances that a precursor reacts at a collision were 4.2 decades off, too high in 8, which misses, and is no better than guessing one value for all (rev-vdW-DF2 was 4.0 decades off, too high in 8, and misses). About half of those references are our estimates from the dose that saturates a face, whereas the calculation is for its best site. The 12 chances that H₂ or CH₄ reacts at a collision with a metal were 1.6 decades off, too high in 12, which passes (rev-vdW-DF2 was 1.0 decades off, too high in 10, and passes). The 43 full layers' densities were 27% off, which misses. On metals the outcome was right for 42 of 43 molecules that react on heating, and 18 of 27 that leave whole, which misses. Another 5 of its slowest cases hadn't ended. No rate was checked for a precursor of Mo, Ru or Hf, on a native oxide, or for any precursor on a layer.", "Of 30 random early layers that were searched again, twice as hard and from another seed, 28 (nine on conductors) were compared in r²SCAN+rVV10, as the other two had since been given another form. The full layer's count changed in 10 (36%), by one molecule in seven and by two in three, so its density is rough. At the same coverage the mean energy of adding moved by 0.05 eV on average (4% of its mean size), either way. The first molecule's moved by over 0.1 eV in five, and by 0.69 eV (32%) at most.", "Every molecule takes one form, that of the first on the clean face, and counts only if it lies about as close to the face as that. Later reactions, such as further bonds to the face or cross-links, are left out, as are the barriers to adding each molecule. The cell holds a whole number of molecules, so the density comes in steps of 0.81 per nm². A real layer has disorder and gaps that so small a cell can't show.", "Energies are electronic ones, extrapolated to no smearing, with no zero-point, thermal or entropy terms and no spin–orbit coupling. They hold for this slab and coverage, and the slab's size wasn't varied for this case.", "These are calculated steps on ideal slabs, and no forecast of whether or where a film grows, even where the methods agree. A rule that we built on such steps called 22 of 50 published cases of selective deposition rightly (44%), where always saying “no selectivity” gets 25."], "coverages": {"about": "An energy of adding is the equation's, for each molecule that was added since the row before, and is negative where that is favourable. Heights are those of each molecule's top atom above the clean face's four highest heavy atoms. The hidden share and the widest opening (a circle's diameter) are of the molecules' van der Waals spheres, seen from straight above. The spacing is the mean distance to the nearest molecule's foot. Charges are Bader's, for each molecule's largest fragment. All but the energies are r²SCAN+rVV10's.", "in_order": [{"molecules": 0, "per_nm2": 0.0, "dipole_e_Å": 0.04, "work_function_eV": 4.98}, {"molecules": 1, "per_nm2": 0.8, "energy_of_adding_eV": {"r²SCAN+rVV10": -3.69, "rev-vdW-DF2": -3.24, "optB88-vdW": -3.21, "RPBE": -2.25}, "bonds_to_the_face": {"S–Ta": {"for_each_molecule": 4.0, "mean_Å": 2.58}}, "heights_Å": [5.2], "spacing_Å": 11.4, "hidden_share": 0.24, "widest_opening_Å": 8.1, "charge_e": -0.82, "dipole_e_Å": 0.6, "work_function_eV": 4.16}, {"molecules": 2, "per_nm2": 1.6, "bonds_to_the_face": {"S–Ta": {"for_each_molecule": 4.0, "mean_Å": 2.58}}, "heights_Å": [5.4, 5.4], "spacing_Å": 5.7, "hidden_share": 0.48, "widest_opening_Å": 5.6, "charge_e": -0.84, "dipole_e_Å": 0.89, "work_function_eV": 3.73}, {"molecules": 3, "per_nm2": 2.4, "bonds_to_the_face": {"S–Ta": {"for_each_molecule": 4.0, "mean_Å": 2.58}}, "heights_Å": [5.3, 5.3, 5.4], "spacing_Å": 5.6, "hidden_share": 0.71, "widest_opening_Å": 4.3, "charge_e": -0.86, "dipole_e_Å": 1.18, "work_function_eV": 3.29}, {"molecules": 4, "per_nm2": 3.3, "bonds_to_the_face": {"S–Ta": {"for_each_molecule": 4.0, "mean_Å": 2.56}}, "heights_Å": [5.4, 5.8, 6.8, 7.1], "spacing_Å": 5.5, "hidden_share": 0.86, "widest_opening_Å": 1.9, "charge_e": -0.89, "dipole_e_Å": 1.43, "work_function_eV": 2.92}, {"molecules": 5, "per_nm2": 4.1, "bonds_to_the_face": {"S–Ta": {"for_each_molecule": 3.8, "mean_Å": 2.54}}, "heights_Å": [5.5, 7.1, 7.2, 7.3, 7.5], "spacing_Å": 3.9, "hidden_share": 0.93, "widest_opening_Å": 1.4, "charge_e": -0.86, "dipole_e_Å": 1.65, "work_function_eV": 2.59}, {"molecules": 6, "per_nm2": 4.9, "bonds_to_the_face": {"S–Ta": {"for_each_molecule": 3.3, "mean_Å": 2.5}}, "heights_Å": [7.0, 7.1, 7.1, 7.1, 7.2, 7.3], "spacing_Å": 3.5, "hidden_share": 1.0, "widest_opening_Å": 0.0, "charge_e": -0.83, "dipole_e_Å": 1.82, "work_function_eV": 2.33}, {"molecules": 7, "per_nm2": 5.7, "is": "the full layer", "bonds_to_the_face": {"S–Ta": {"for_each_molecule": 3.6, "mean_Å": 2.56}}, "heights_Å": [7.5, 7.5, 7.5, 7.8, 7.8, 8.0, 8.0], "spacing_Å": 3.6, "hidden_share": 1.0, "widest_opening_Å": 0.2, "charge_e": -0.81, "dipole_e_Å": 1.97, "work_function_eV": 2.09}, {"molecules": 8, "per_nm2": 6.5, "is": "one more than the full layer", "bonds_to_the_face": {"S–Ta": {"for_each_molecule": 3.0, "mean_Å": 2.5}}, "heights_Å": [8.0, 8.0, 8.0, 8.0, 8.1, 8.1, 8.1, 8.1], "spacing_Å": 3.5, "hidden_share": 1.0, "widest_opening_Å": 0.0, "charge_e": -0.78, "dipole_e_Å": 1.93, "work_function_eV": 2.15}]}, "full_layer": {"criterion": "By our own criterion the layer is full once further molecules would each gain over 2.0 eV less than the first, on average. That is, roughly and within bounds of our own, how much more weakly a molecule could bind and still be taken up and stay at 200 °C.", "molecules": 7, "per_nm2": 5.7, "count_by_each_method_among_the_listed_coverages": {"r²SCAN+rVV10": 7, "rev-vdW-DF2": 8, "optB88-vdW": 8, "RPBE": 5}}, "values": [{"quantity": "the energy of adding the first molecule", "eV": {"r²SCAN+rVV10": -3.69, "rev-vdW-DF2": -3.24, "optB88-vdW": -3.21, "RPBE": -2.25}, "agreement": "The slab's 3 methods with dispersion agree on the sign, and span 0.48 eV, or 13% of r²SCAN+rVV10's value. RPBE, without dispersion, has the same sign as r²SCAN+rVV10."}, {"quantity": "the mean energy of adding a molecule, up to the full layer", "eV": {"r²SCAN+rVV10": -3.02, "rev-vdW-DF2": -2.69, "optB88-vdW": -2.77, "RPBE": -1.36}, "agreement": "The slab's 3 methods with dispersion agree on the sign, and span 0.33 eV, or 11% of r²SCAN+rVV10's value. RPBE, without dispersion, has the same sign as r²SCAN+rVV10."}], "structure": {"about": "The full layer as r²SCAN+rVV10 relaxed it, in Å, without the hydrogens on carbon. The vacuum lies along +z.", "cell_in_the_plane": [[11.41, 0.0], [-3.8, 10.76]], "molecules": ["C 9.94 3.22 19.59; C 9.39 2.09 18.74; C 9.55 2.33 17.24; C 9.00 1.18 16.43; S 9.32 1.32 14.61", "C 8.91 7.94 19.98; C 9.50 7.17 18.81; C 8.58 7.13 17.60; C 9.16 6.28 16.49; S 8.24 6.38 14.89", "C 9.90 11.86 19.79; C 8.87 11.56 18.71; C 9.46 10.92 17.46; C 8.39 10.66 16.42; S 9.05 9.93 14.84", "C 6.51 4.35 20.02; C 5.57 4.12 18.84; C 6.31 3.78 17.55; C 5.35 3.43 16.43; S 6.04 3.54 14.71", "C 5.32 9.21 19.26; C 4.97 7.93 18.54; C 4.93 8.10 17.02; C 4.68 6.77 16.34; S 4.63 6.86 14.50", "C 2.03 11.09 19.36; C 1.61 9.87 18.55; C 1.53 10.17 17.06; C 1.02 8.99 16.28; S 1.04 9.26 14.45", "C 1.60 5.81 19.53; C 1.88 4.76 18.46; C 0.95 4.89 17.25; C 1.24 3.84 16.21; S 0.24 4.09 14.66"], "atoms_of_the_face_that_they_are_bonded_to": "Ta 3.74 5.27 12.89; Ta 2.85 8.04 13.03; Ta 5.79 0.08 12.86; Ta 4.67 2.61 12.94; Ta 6.63 5.38 13.17; Ta 5.80 8.19 12.84; Ta 8.50 -0.11 12.86; Ta 7.64 2.58 13.08; Ta -1.85 5.40 13.04; Ta -2.86 8.10 13.16; Ta -0.03 0.03 13.02; Ta -0.92 2.70 12.98; Ta 1.05 5.47 12.86; Ta -0.10 7.93 12.79; Ta 2.92 0.10 13.06; Ta 1.89 2.73 12.92"}, "run_times": ["search for a layer's packing with the learned potential PET-MAD and D3(BJ), 10 runs (78 to 204 atoms): 196 to 776 s each on 32 vCPUs (AMD EPYC, Intel Xeon).", "r²SCAN+rVV10 relaxation, with the learned potential PET-MAD choosing the steps, 3 runs (64 to 148 atoms): 117 to 4,291 s each on 16 vCPUs (AMD EPYC, Intel Xeon).", "r²SCAN+rVV10 single point, with a search for lower electronic states, 8 runs (64 to 176 atoms): 1,823 to 5,471 s each on 16 vCPUs (AMD EPYC, Intel Xeon).", "anneals by molecular dynamics, and relaxations with a learned potential, and not DFT, 9 runs (78 to 190 atoms): 118 to 174 s each on one shared H100.", "r²SCAN+rVV10 start of a relaxation, with the learned potential PET-MAD choosing the steps, 45 runs (78 to 190 atoms): 250 to 3,601 s each on 16 vCPUs (AMD EPYC, Intel Xeon).", "a run of the DFT code that needed more memory, 5 runs (78 to 190 atoms): 1,193 to 2,972 s each on 16 vCPUs (Intel Xeon).", "r²SCAN+rVV10 single point, with a search for lower electronic states, 4 runs (148 to 190 atoms): 1,242 to 4,456 s each on 32 vCPUs (AMD EPYC, Intel Xeon).", "r²SCAN+rVV10 relaxation of a molecule in the DFT code, with the learned potential PET-MAD choosing the steps, 2 runs (2 to 15 atoms): 13 to 36 s each on 8 vCPUs (AMD EPYC).", "r²SCAN+rVV10 single point of a molecule in the DFT code, with a search for lower electronic states, 2 runs (2 to 15 atoms): 14 to 39 s each on 8 vCPUs (AMD EPYC).", "search for a layer's weakest molecule with the learned potential PET-MAD and D3(BJ) (162 atoms): 105 s on 16 vCPUs (AMD EPYC).", "rev-vdW-DF2 single point, with a search for lower electronic states, 10 runs (64 to 176 atoms): 878 to 4,636 s each on 16 vCPUs (AMD EPYC, Intel Xeon).", "optB88-vdW single point, with a search for lower electronic states, 9 runs (64 to 176 atoms): 942 to 4,396 s each on 16 vCPUs (AMD EPYC, Intel Xeon).", "RPBE single point, with a search for lower electronic states, 10 runs (64 to 176 atoms): 783 to 3,274 s each on 16 vCPUs (AMD EPYC, Intel Xeon).", "optB88-vdW single point, with a search for lower electronic states (78 atoms): 472 s on 32 vCPUs (AMD EPYC).", "rev-vdW-DF2 single point of a molecule in the DFT code, with a search for lower electronic states, 2 runs (2 to 15 atoms): 14 to 28 s each on 8 vCPUs (AMD EPYC).", "optB88-vdW single point of a molecule in the DFT code, with a search for lower electronic states, 2 runs (2 to 15 atoms): 14 to 29 s each on 8 vCPUs (AMD EPYC).", "RPBE single point of a molecule in the DFT code, with a search for lower electronic states, 2 runs (2 to 15 atoms): 7 to 17 s each on 8 vCPUs (AMD EPYC)."]}